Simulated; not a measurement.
{"formula": "Ti2(PO4)3", "space_group": "R-3c", "property": "band gap", "method": {"name": "HSE06, without phonons or spin–orbit coupling", "program": "dft", "known_error": "In our tests HSE06 and r²SCAN disagreed on which magnets are half-metals, as on Co₂MnSi and Co₂FeSi, and we have no test of one spin's gap against measurement."}, "notes": ["HSE06 exaggerates a metal's splitting of the spins, and can make a half-metal of one that really has no such gap, or no moments.", "The calculation keeps the crystal's symmetry, so it could miss a gap that needs orbitals or charges to order, or atoms to pair.", "The remaining notes are on the crystal's structure and ground state.", "r²SCAN can give a metal moments that are too large, or that the real one lacks, and can choose the wrong order."], "caution": "The crystal's structure or ground state is in some doubt; see the notes after the results.", "values": {"band_gap_eV": 0.0, "gap_of_one_spin_eV": 4.7}, "structure": {"cell": {"a": 8.575, "c": 21.917}, "sites": [["Ti", "12c", 0, 0, 0.1409], ["P", "18e", 0.2816, 0, 0.25], ["O", "36f", 0.0312, 0.1964, 0.1937], ["O", "36f", 0.0314, 0.1989, 0.9076]], "relaxed_in": "r²SCAN", "starting_structure": "a calculated one from the Materials Project"}, "ground_state": {"method": "r²SCAN", "program": "dft", "energy_above_hull_meV_per_atom": 55, "band_gap_eV": 0.0, "magnetic_order": "ferromagnetic", "kind_of_order_is_decided_in_this_method": false}, "notes_on_the_results": {"notes": ["It is a half-metal in HSE06: the majority spin has a gap of 4.70 eV, with the Fermi level about 0.3 eV above the gap's lower edge.", "In r²SCAN it is a half-metal too.", "The remaining notes are on the crystal's structure and ground state.", "The magnetic order is undecided, since the lowest states are too close to rank with confidence.", "The ground state's Fermi level lies about 0.2 eV below a gap of about 3.1 eV, with 2 holes between them for every 34 atoms. The crystal's carriers and moments are those of holes in its anions' p bands. A functional without exact exchange spreads such holes too far, and so can a hybrid on the same symmetric structure. A real crystal would probably trap them, on single anions or in bonds between two, and not be a magnetic metal."]}, "run_times": {"this_property": ["HSE06 single point with band energies (34 atoms, 50 k-points, bands at 9 k-points, spin-polarised): 2.5 min on 32 vCPUs (AMD EPYC).", "PBEsol+U single point (34 atoms, 9 k-points, spin-polarised): 15 s on 4 vCPUs (AMD EPYC).", "HSE06 single point (34 atoms, 50 k-points, spin-polarised): 4.3 min on 16 vCPUs (Intel Xeon).", "Together these used 2.5 vCPU-hours."]}}